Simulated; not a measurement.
{"formula": "Pd2CuIn3", "space_group": "P4/mmm", "property": "Bader charges", "method": {"name": "r²SCAN, with Bader's analysis of the density", "program": "our DFT code", "known_error": "In our tests on over 100 crystals, our DFT code's and VASP's mean charges of an element differed by 0.01 e in the median, and by about 0.3 e at most, in perchlorates, where our DFT code's match a calculation with all the electrons."}, "notes": ["Sites are numbered by element in the order of the structure's list, and are given only where an element's atoms differ by 0.05 e or more.", "A Bader charge is not an oxidation state: in a salt it's usually smaller, and in an alloy it also counts how the atoms share the space.", "Our own script averages the atoms' charges, and gives any maximum of the density on a bond between two like atoms of a non-metal or metalloid to those atoms.", "Electrons between the atoms, as in an electride, count as an atom's unless the density has a maximum there."], "structure": {"cell": {"a": 3.316, "c": 9.392}, "sites": [["Pd", "2g", 0, 0, 0.3293], ["Cu", "1a", 0, 0, 0], ["In", "1d", 0.5, 0.5, 0.5], ["In", "2h", 0.5, 0.5, 0.1631]], "relaxed_in": "r²SCAN", "starting_structure": "a calculated one from the Alexandria database"}, "values": {"mean_charges_e": {"Pd": -0.62, "Cu": -0.19, "In": 0.48}, "charges_of_unlike_sites_e": {"In1": 0.61, "In2": 0.42}, "mean_basin_volumes_Å3": {"Pd": 18.6, "Cu": 14.7, "In": 17.2}}, "ground_state": {"method": "r²SCAN", "program": "our DFT code", "energy_above_hull_meV_per_atom": 110, "magnetic_order": "none"}, "run_times": {"this_property": ["Our DFT code, r²SCAN single point with Bader charges (6 atoms, 864 k-points): 34 s on 4 vCPUs (Intel Xeon)."]}}